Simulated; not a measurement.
{"formula": "BiAsO4", "space_group": "P2_1/c", "property": "point defect", "of": {"defect": "W on As's site"}, "method": {"name": "HSE06 supercell at one k-point, with the atoms held where r²SCAN left them after a search in PBEsol, and corrected for its size", "program": "VASP 6.6.1, with our DFT code for the band gap and the permittivities, and pydefect 0.10.1 for the correction"}, "notes": ["Charges from +1 to −1 were calculated, in a supercell of 72 atoms whose images lie 9.9 Å apart. There, at one mean-value k-point, away from Γ, VASP relaxed twelve defect structures with PBEsol, and then, with r²SCAN, the best at each charge that the defect held. A relaxation stops, often at its first step in the second functional, once it is predicted to gain under 4 meV more in the first or 8 meV in the second, and that gain is counted. One that runs out of steps may have up to 50 meV left. The size correction (after Kumagai and Oba) uses a static permittivity of 23 to 73 by axis.", "Where W has a partly filled d or f shell, its levels are less sure, since its structures and spins come from semilocal functionals, and a hybrid too can misplace such a shell.", "Only the nearest neighbours are listed, so longer bonds may be left out.", "In such a compound of Bi, HSE06's gap may be too wide as well as too narrow, and the levels' depths err with it.", "The remaining notes are on the crystal's structure and ground state.", "With spin–orbit coupling a gap in r²SCAN is usually too narrow, so it needn't be nearer the real one than the gap without."], "caution": "Some of these results are doubtful; see the notes after them.", "structure": {"cell": {"a": 6.744, "b": 7.206, "c": 8.301, "beta": 126.66}, "sites": [["Bi", "4e", 0.1971, 0.1323, 0.2824], ["As", "4e", 0.3137, 0.6636, 0.202], ["O", "4e", 0.1347, 0.6433, 0.6124], ["O", "4e", 0.1629, 0.5035, 0.2372], ["O", "4e", 0.3599, 0.6018, 0.0267], ["O", "4e", 0.3878, 0.2076, 0.1084]], "relaxed_in": "r²SCAN", "starting_structure": "a measured one from the Crystallography Open Database"}, "values": {"host_band_gap_eV": 4.82, "stable_charges": [1, -1], "transition_levels": [{"charges": "+1/-1", "above_valence_band_eV": 3.17, "below_conduction_band_eV": 1.65}]}, "ground_state": {"method": "r²SCAN", "program": "our DFT code", "energy_above_hull_meV_per_atom": 0, "magnetic_order": "none"}, "notes_on_the_results": {"notes": ["VASP then ran HSE06 on three of the defect's structures and on the perfect cell, with the atoms held. Those are the states that were stable in r²SCAN or might become so, with any other spin that lay lowest in PBEsol but that neither of the two could hold, and the hybrid hasn't tested any other charge. The valence-band top is the perfect cell's highest level, moved by r²SCAN's step from its k-point to the true top, and the gap of 4.8 eV is HSE06's by our DFT code. These values leave out spin–orbit coupling, which narrows the ground state's gap by 0.48 eV.", "As the Fermi level rises through the gap, the defect's charge goes from +1 to −1. (+1/−1) lies 3.17 eV above the valence-band top and 1.65 eV below the conduction-band bottom. It takes more than one electron at once (negative U), and there the charge 0 lies 0.96 eV higher.", "Counting from the valence-band top, the study from r²SCAN's energies, in the same gap, has (+1/−1) at 3.10 eV.", "At a charge of +1, it has 4 O at 1.78 Å, where As had 4 O at 1.67 to 1.72 Å. At a charge of −1, it has 5 O at 1.78 to 1.95 Å, where As had 4 O at 1.67 to 1.72 Å, and lies 0.3 Å off the site, and one O atom has moved 1.2 Å towards the defect's site.", "Another form of this crystal is 1 meV per atom lower, so this one may be unstable to a distortion that this supercell can't hold.", "The remaining notes are on the crystal's structure and ground state.", "Without spin–orbit coupling, a wide gap in r²SCAN of an oxide of Bi is typically within about 10% of the measured edge of absorption."], "on_the_method": {"known_error": "Twenty donors' levels were 0.13 eV from measured ones on average, but the eight deeper than 0.1 eV were 0.3 off and the worst 1.2."}}, "run_times": {"this_property": ["Our DFT code, r²SCAN single point (24 atoms, 36 k-points): 14 s on 4 vCPUs (AMD EPYC).", "Our DFT code, HSE06 single point with band energies (24 atoms, 20 k-points, bands at 5 k-points): 2.2 min on 16 vCPUs (AMD EPYC).", "Our DFT code, r²SCAN single point with band energies (24 atoms, 60 k-points, bands at 4 k-points): 23 s on 4 vCPUs (AMD EPYC).", "Our DFT code, r²SCAN DFPT Γ-point phonons, permittivity and Born charges with their ground state (24 atoms, 36 k-points, further k-points of its own for the field's response): 76 s on 16 vCPUs (AMD EPYC).", "pydefect, finite-size charge corrections, 13 runs: 2 to 4 s each on 4 vCPUs, summing to 36 s.", "Its runs, timed or not, include those on the perfect crystal, and the semilocal search for the defect's structures."]}}